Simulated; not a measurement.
{"formula": "RbCuCrCl6", "space_group": "C2", "property": "magnetic ground state among collinear orders", "method": {"name": "r²SCAN+U+rVV10 (U = 1 eV on Cr)", "program": "dft", "known_error": "On oxides and halides with a U in our tests, it told rightly whether a magnet has a net moment or is an antiferromagnet in 158 of 184, missed measured ordered moments by 0.3 μB on average, and gave an order to 10 of 11 that really have none. Its competing phases and elements may have used any of our builds. Put on one zero, their energies agreed within 0.13 meV per atom in nine of ten, but about one magnetic run in fifty ended in another state."}, "notes": ["The moments are spins alone, and a site's is that within a sphere whose radius is about 0.4 of its atom's shortest bond.", "A label such as Cl1 counts that element's sites, in the structure's order.", "r²SCAN binds monovalent Cu in halides too weakly against divalent Cu and the metal, by 0.3 to 0.5 eV for each Cu atom in our tests against measurement. So it makes the real CuCl, CuBr and CuI unstable, and halides with less Cu too stable."], "caution": "Some of these results are doubtful; see the notes after them.", "values": {"magnetic_order": "antiferromagnetic", "kind_of_order_is_decided_in_this_method": true, "net_moment_μB_per_formula_unit": 0.0, "site_moments_μB": {"Cu": [0.59, -0.59], "Cr": [2.7, -2.7], "Cl1": [0.07, -0.07], "Cl3": [0.09, -0.09]}, "list_of_orders": [{"order": "the ground state's order (spins opposed in none of the Cr–Cu pairs at 3.49 Å, all at 3.63 Å and all of the Cu–Cu pairs at 7.27 Å)", "energy_meV_per_magnetic_atom": -12.1}, {"order": "spins opposed in none of the Cr–Cu pairs at 3.49 Å, all at 3.63 Å and none of the Cu–Cu pairs at 7.27 Å", "energy_meV_per_magnetic_atom": -12.1}, {"order": "spins opposed in all of the Cr–Cu pairs at 3.49 Å, all at 3.63 Å and all of the Cu–Cu pairs at 7.27 Å", "energy_meV_per_magnetic_atom": -10.6}, {"order": "Cr opposed to Cu (spins opposed in all of the Cr–Cu pairs at 3.49 Å, all at 3.63 Å and none of the Cu–Cu pairs at 7.27 Å)", "energy_meV_per_magnetic_atom": -10.6}, {"order": "parallel spins", "energy_meV_per_magnetic_atom": 0}]}, "structure": {"cell": {"a": 6.395, "b": 10.376, "c": 7.282, "beta": 92.93}, "sites": [["Rb", "2a", 0, 0, 0], ["Cu", "2b", 0, 0.6885, 0.5], ["Cr", "2b", 0, 0.3515, 0.5], ["Cl", "4c", 0.127, 0.525, 0.6884], ["Cl", "4c", 0.1605, 0.2078, 0.7054], ["Cl", "4c", 0.1898, 0.8433, 0.6651]], "relaxed_in": "r²SCAN+U+rVV10 (U = 1 eV on Cr)", "starting_structure": "a calculated one from the Alexandria database"}, "ground_state": {"method": "r²SCAN+U+rVV10", "program": "dft", "energy_above_hull_meV_per_atom": 52}, "notes_on_the_results": {"notes": ["By their coarse meshes of k-points, the list's energies can be several meV off.", "The crystal's relaxation began in space group P312 with 9 atoms in the primitive cell, and didn't keep that symmetry.", "Spins are parallel out to 3.50 Å, and opposed in all of the Cr–Cu pairs at 3.62 Å.", "This is the lowest state found from 15 collinear starts. The list's distances and energies, per Cu or Cr atom, are from rougher runs with fewer k-points, on the structure relaxed from parallel spins. With the two compared states relaxed and with the full k-points, this state lies 12.7 meV per Cu or Cr atom below parallel spins. The list leaves out further states, from −6.0 up.", "A run that starts from free atoms' orbitals, with high parallel spins, ends instead in a metal. That lies 4 meV per atom above the lowest state that a search of the orbitals finds, with both on a starting guess that a learned potential had relaxed and DFT hadn't.", "The crystal has moments on Cu, which has no U, and in our tests on such compounds the gap in r²SCAN+U+rVV10 was typically a third of HSE06's."]}}